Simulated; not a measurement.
{"formula": "MgZnO2", "space_group": "Pmc2_1", "property": "a dopant's or impurity's charge states, levels and formation energy", "of": {"defect": "Sc on Zn's site"}, "series": ["Guests on Zn's site in MgZnO2 (Pmc2_1)", "Sc on Zn's site in different crystals"], "results": {"r²SCAN": {"method": {"name": "r²SCAN supercell at one k-point, searched from several starting structures in PBEsol, corrected for its size, and set against HSE06's band edges, with the energies of the states that are stable or nearly so from a larger supercell of 160 atoms", "program": "VASP 6.6.1 for the supercells and the alignment of the band edges, and our DFT code for the host's permittivities, gap in HSE06 and competing phases, with our own scripts for the search, the relaxations and the size correction", "known_error": "As it's run here, 16 levels of single donors were 0.12 eV from measured ones on average, or 39% of their mean depth. It gave no value for 4 more, which may be the harder ones. The tests of the method as it's run here weren't blind: the calculation, and our rules for which values count, were refined after results on those cases had been seen, though nothing was fitted to them. With earlier builds and no larger supercell, a blind test missed our pass mark on 20 donors, whose depths were 0.15 eV from measured ones on average (75% of the mean depth). Formation energies were checked only for 8 interstitial 3d metals in Si, and were 0.43 eV (16%) from measured ones on average, and mostly too low.", "formation_energies": "They are VASP's, all lowered by 0.10 eV, which is our DFT code's difference from it on single points at a charge of +1, each with its own elements. That is because VASP's PAW files here are lighter."}, "values": {"host_band_gap_in_HSE06_eV": 3.87, "stable_charges": [1, 0], "further_charges_may_be_stable": true, "transition_levels": [{"charges": "+1/0", "rests_on": "a hydrogen-like model with r²SCAN's band mass", "above_valence_band_eV": 3.78, "below_conduction_band_eV": 0.08, "kind": "shallow donor"}], "formation_energy_with_fermi_level_at_valence_band_top_eV": {"+1": -2.37, "0": 1.41}, "formation_energy_with_fermi_level_in_mid_gap_eV": -0.44, "growth_for_these_energies": {"favours_the_defect": "most", "chemical_potentials_from_elements_at_0_K_eV": {"Sc": -4.73, "Zn": 0.0}, "in_equilibrium_with": ["the phases into which the crystal would decompose, in its place", "elemental Zn", "solid ZnO from the Materials Project", "solid Sc₂O₃ from the Materials Project"]}}, "bader_charges": {"method": "Bader's partition of r²SCAN's density in our DFT code, on VASP's structures and spins, in units of e. They are usually much smaller than formal charges.", "by_the_cell's_charge": {"+1": {"guest": 2.03, "atom_that_it_replaces": 1.27, "nearest_neighbours": [{"element": "O", "count": 4, "mean_charge": -1.5, "in_the_perfect_crystal": -1.5}]}}}, "second_code": {"method": "Our DFT code repeated the stable states in r²SCAN as single points on VASP's structures and spins, with its own PAW files and its own energies of the elements. It then searched each for a lower electronic state, with the spin free and the atoms held. The structures, the band edges, any change in a larger supercell and any hydrogen-like estimate are taken from the first calculation, so those aren't checked.", "formation_energy_from_the_elements_in_mid_gap": {"VASP_eV": -5.07, "dft_eV": -5.17, "difference_as_percent": -2.0}, "search_by_charge": {"+1": "It found no state more than 0.05 eV lower."}}}, "HSE06": {"method": {"name": "HSE06 supercell at one k-point, with the atoms relaxed from where r²SCAN left them after a search in PBEsol, and corrected for its size, with r²SCAN's changes of energy in a larger supercell of 160 atoms", "program": "Our DFT code, after the semilocal runs in VASP 6.6.1, with our own scripts for the search, the relaxations and the size correction", "known_error": "As it's run here, 19 levels of single donors were 0.10 eV from measured ones on average, or 32% of their mean depth. It gave no value for 1 more, which may be the harder ones. The tests of the method as it's run here weren't blind: the calculation, and our rules for which values count, were refined after results on those cases had been seen, though nothing was fitted to them. With an earlier build of VASP, no larger supercell and the atoms held, a blind test missed our pass mark on 20 donors, whose depths were 0.13 eV from measured ones on average (59% of the mean depth)."}, "values": {"host_band_gap_eV": 3.87, "stable_charges": [1, 0], "further_charges_may_be_stable": true, "transition_levels": [{"charges": "+1/0", "rests_on": "a hydrogen-like model with r²SCAN's band mass", "above_valence_band_eV": 3.78, "below_conduction_band_eV": 0.08, "kind": "shallow donor"}]}}, "DD-RSH-CAM": {"method": {"name": "DD-RSH-CAM supercell at one k-point, with the atoms relaxed from where r²SCAN left them after a search in PBEsol, and corrected for its size, with r²SCAN's changes of energy in a larger supercell of 160 atoms", "program": "Our DFT code, after the semilocal runs in VASP 6.6.1, with our own scripts for the search, the relaxations and the size correction", "known_error": "As it's run here, 20 levels of single donors were 0.15 eV from measured ones on average, or 50% of their mean depth, and mostly too deep. The tests of the method as it's run here weren't blind: the calculation, and our rules for which values count, were refined after results on those cases had been seen, though nothing was fitted to them. With an earlier build of VASP, no larger supercell and the atoms held, a blind test missed our pass mark on 17 donors, whose depths were 0.19 eV from measured ones on average (79% of the mean depth)."}, "values": {"host_band_gap_eV": 5.73, "stable_charges": [1, 0], "further_charges_may_be_stable": true, "transition_levels": [{"charges": "+1/0", "rests_on": "a hydrogen-like model with r²SCAN's band mass", "above_valence_band_eV": 5.65, "below_conduction_band_eV": 0.08, "kind": "shallow donor"}]}}}, "agreement": "The functionals r²SCAN, HSE06 and DD-RSH-CAM agree that this defect can turn positive (a donor level), and that it is stable at a charge of +1 and 0. A level counts here however deep it is, and needn't dope the crystal. Further charges may be stable in each. The one level that can be compared is (+1/0): r²SCAN, HSE06 and DD-RSH-CAM make it shallow by the same hydrogen-like model, and differ by 1% of the gap. These results aren't independent: the hybrids start from r²SCAN's structures and spins, or from each other's, and try no other charge, and r²SCAN takes HSE06's band edges.", "formation_energy_from_the_elements_in_mid_gap": {"about": "The guest comes from its element at 0 K, and any atom that it replaces returns to its own, so no compound limits their chemical potentials. The Fermi level is in the middle of HSE06's gap, and each method has its own lowest charge there. The elements have r²SCAN's structures and magnetic orders in each method, but for weak moments and moves worth under 0.05 eV, and any change that r²SCAN found in a larger supercell is added in each. Unless it's noted otherwise, the r²SCAN and rev-vdW-DF2 values are VASP's, shifted by our DFT code's difference from it on single points in r²SCAN. The HSE06 value comes from the same code and supercells as its levels, with no dispersion forces. The rev-vdW-DF2 value comes from single points in VASP on r²SCAN's structures and spins, at each charge within 0.5 eV of the lowest in r²SCAN. HSE06's and rev-vdW-DF2's formation energies haven't been checked against measurements. HSE06's value rests on elemental Sc, and a hybrid is poorly suited to a metal with partly filled d bands.", "r²SCAN": {"program": "VASP, shifted towards our DFT code", "charge": 1, "energy_eV": -5.17}, "HSE06": {"program": "our DFT code", "charge": 1, "energy_eV": -5.2, "by_charge_with_fermi_level_at_valence_band_top_eV": {"+1": -7.13}}, "rev-vdW-DF2": {"program": "VASP, shifted towards our DFT code", "charge": 1, "energy_eV": -5.08}, "agreement": {"on_the_sign": "they agree", "spread_eV": 0.12, "spread_as_percent_of_the_mean_size": 2}}, "explaining_quantities": {"about": "These are for the first supercell, and the charges that came out stable, except those whose energy is only an estimate. Each functional relaxes from the last one's structure, and stops once it's predicted to gain under 8 meV more (16 in r²SCAN, after its first step), so distances may be a few hundredths of an Å off its own minimum, or still the last one's. One k-point can split bonds that should be equal, by as much as 6% for a soft centre in a narrow gap, and so a splitting of that size doesn't show a real distortion. A guest's move off its site may be false too. Orbitals are Kohn–Sham ones at the supercell's one k-point, which misses the band edges, and count from that functional's own valence-band top with no correction for the cell's charge, so they aren't transition levels. The nearest atoms needn't all be bonded.", "host_band_edges_on_r²SCAN's_structure_with_the_mean_potentials_aligned": {"r²SCAN": {"valence_band_top_eV": 0.0, "conduction_band_bottom_eV": 2.66}, "HSE06": {"valence_band_top_eV": -0.92, "conduction_band_bottom_eV": 2.95}}, "host_static_permittivity_in_r²SCAN_principal_values": [6.5, 6.9, 7.7], "r²SCAN": {"moments_and_shares": "within VASP's atomic spheres", "nearest_atoms_of_the_replaced_atom_Å": {"O": [1.97, 1.98, 1.98, 1.99]}, "by_charge": {"+1": {"no_atom_moved_in_this_functional": true, "nearest_atoms_Å": {"O": [1.98, 1.99, 1.99, 2.0]}, "guest_off_its_site_Å": 0.05, "largest_move_of_a_host_atom_Å": 0.1, "the_cell's_moment_μB": 0, "highest_filled_orbital": {"eV": -0.12, "percent_on_the_guest": 0}, "lowest_empty_orbital": {"eV": 3.46, "percent_on_the_guest": 2}}}}, "HSE06": {"moments_and_shares": "Hirshfeld's and Voronoi's, in our DFT code", "nearest_atoms_of_the_replaced_atom_Å": {"O": [1.97, 1.98, 1.98, 1.99]}, "by_charge": {"+1": {"nearest_atoms_Å": {"O": [1.97, 1.97, 1.98, 1.99]}, "guest_off_its_site_Å": 0.06, "largest_move_of_a_host_atom_Å": 0.1, "the_cell's_moment_μB": 0, "highest_filled_orbital": {"eV": -0.12, "percent_on_the_guest": 0}, "lowest_empty_orbital": {"eV": 4.7, "percent_on_the_guest": 1}}}}, "DD-RSH-CAM": {"moments_and_shares": "Hirshfeld's and Voronoi's, in our DFT code", "nearest_atoms_of_the_replaced_atom_Å": {"O": [1.98, 1.98, 1.98, 1.99]}, "by_charge": {"+1": {"nearest_atoms_Å": {"O": [1.97, 1.98, 1.98, 1.99]}, "guest_off_its_site_Å": 0.05, "largest_move_of_a_host_atom_Å": 0.09, "the_cell's_moment_μB": 0, "highest_filled_orbital": {"eV": -0.16, "percent_on_the_guest": 0}, "lowest_empty_orbital": {"eV": 6.58, "percent_on_the_guest": 1}}}}}, "structure": {"host": {"relaxed_in": "r²SCAN", "relaxed_by": "our DFT code", "cell": {"a": 3.265, "b": 5.614, "c": 5.153}, "sites": [["Mg", "2a", 0, 0.1706, 0], ["Zn", "2b", 0.5, 0.333, 0.5002], ["O", "2a", 0, 0.1638, 0.6163], ["O", "2b", 0.5, 0.3324, 0.1146]], "starting_structure": "an ordered model of a disordered alloy, made by putting other elements into a structure from the Materials Project or the Crystallography Open Database and relaxing it with the learned potential PET-OMat"}, "defect_in_r²SCAN": {"supercell_vectors_Å": [[-6.529, 5.614, 5.153], [-6.529, 5.614, -5.153], [-6.529, -5.614, 5.153]], "the_16_nearest_atoms_from_the_guest_by_charge_Å": {"+1": [["O", 0.0, 1.91, 0.52], ["O", 1.64, -0.97, 0.56], ["O", -1.64, -0.97, 0.56], ["O", 0.0, -0.03, -2.0], ["O", 0.0, -0.02, 3.01], ["Zn", 0.0, 1.91, 2.56], ["Mg", 1.67, -0.95, 2.57], ["Mg", -1.67, -0.95, 2.57], ["Zn", 0.0, 1.89, -2.66], ["Mg", 1.64, -0.94, -2.69], ["Mg", -1.64, -0.94, -2.69], ["Mg", 1.65, 2.84, -0.05], ["Mg", -1.66, 2.84, -0.05], ["Zn", 3.3, -0.01, -0.06], ["Zn", -3.31, 0.0, -0.06], ["Mg", 1.66, -2.87, -0.06]]}}}, "notes": {"on all the methods": ["Charges from +1 to −1 were calculated, in a supercell of 64 atoms whose images lie 10.0 Å apart. There, at one mean-value k-point, away from Γ, VASP relaxed 16 defect structures with PBEsol, and then, with r²SCAN, the best at each charge that the defect held. A relaxation stops, often at its first step in the second functional, once it is predicted to gain under 4 meV more in the first or 8 meV in the second (16 after its first step), and that gain is counted. One that runs out of steps may have up to 50 meV left. The size correction (after Kumagai and Oba) uses a static permittivity of 6.5 to 7.7 by axis. Of the structures in PBEsol, 4 began from random distortions, at a charge of +1. Where PBEsol left other forms near the best there, the lowest few were relaxed in r²SCAN too. That stage found no clearly lower state that is counted.", "Only the nearest neighbours are listed, so longer bonds may be left out.", "Every value leaves out spin–orbit coupling, which in r²SCAN hardly changes the host's gap.", "The host was relaxed with its symmetry kept. On a coarser k-mesh that both codes took, VASP's gap with the supercell's PAW files differs from our DFT code's in HSE06 by −0.040 eV (−1.0%), and in DD-RSH-CAM by −0.059 eV (−1.0%). The conduction-band bottom is set by our DFT code's gap, so depths below it from VASP's cells would change by as much against VASP's own.", "DD-RSH-CAM's share of exact exchange comes from the electronic permittivity in r²SCAN, and wasn't made self-consistent. Fitted to the screening in the random-phase approximation on r²SCAN's bands, its inverse range is 1.39 Å⁻¹.", "The search can still miss a lower structure. In 91 settled defects of a random sample, twelve further random starting structures at each charge that they held lowered the least energy at some Fermi level by over 0.1 eV in 11, in r²SCAN's first supercell. The median of those falls was 0.4 eV (17% of the gap), and the largest 1.9 eV. Counting unstable charges too, 27 of 424 states fell by over 0.1 eV. This record's values include no such further random structures.", "To scale any error here, 0.1 eV is 2.6% of this crystal's gap in HSE06. The tests and other runs of ours that the methods' notes cite mostly used earlier builds of the programs."], "on r²SCAN": ["Aligned by the mean electrostatic potential, HSE06's valence-band top lies 0.92 eV below r²SCAN's, and its conduction-band bottom 0.29 eV above r²SCAN's, whose gap is 2.66 eV with the supercell's settings. Unless it is said below, a deep level stays put while those edges move, so its depth changes by that edge's shift.", "With r²SCAN, VASP also relaxed the states that are stable or nearly so in a larger supercell, of 160 atoms whose images lie 13.1 Å apart, and corrected them likewise. That changed their energies by −0.01 eV at +1. The results include those changes, while the structures are the first cell's. Any other charge takes the change of the nearest one that was repeated. Counting from the valence-band top, the first cell alone gave (+1/0) shallow, about 0.084 eV from the conduction-band bottom by a hydrogen-like model.", "The level (+1/0) is shallow: no deeper state of its electron was found by a search that began in PBEsol, and a hydrogen-like model with a calculated band mass of 0.3 free-electron masses binds it by roughly 0.084 eV.", "At a charge of +1, it has 4 O at 1.99 Å, where Zn had 4 O at 1.98 Å.", "These energies put the crystal 51 meV per atom above its competing phases of other formulas, so it is taken as level with them, which narrows the chemical potentials' range or fixes them.", "Where Sc has a partly filled d or f shell, its levels are less sure, since r²SCAN misplaces such a shell. At a charge of −1 the extra electrons spread widely from each of the search's usual starting structures that settled in PBEsol, whose conduction band lies too low. So four distorted starting structures were relaxed again at a k-point where that band lies 1.02 eV higher. None gave a settled structure with those electrons localised in the gap. A DX centre isn't ruled out.", "O₂ is taken as no richer than at 1000 K and 1 bar, and all else is at 0 K. With the Fermi level less than 2.37 eV above the valence-band top its energy is below zero, so it would form until it had pushed the Fermi level back. No growth is in equilibrium with so unstable a crystal. ", "HSE06 often makes so wide a gap too narrow, by a few tenths of an eV or, in the widest, by over 2 eV, so levels may lie further from one edge or both than is given, and one just inside the true gap may be missed. The edges' error also passes into the formation energies of charged states, and of those with a shallow or localised carrier.", "The chemical potentials rest on energies at 0 K in r²SCAN, by our DFT code, of the elements, the host and any competing phases, each relaxed within its symmetry and searched for lower magnetic states in small cells. Those phases were picked from lists of known and predicted crystals by earlier calculations and learned potentials' estimates, so one may have been missed. Unmeasured cells that seem to be only the host with a little of the guest weren't counted."], "on HSE06": ["Our DFT code then relaxed the perfect cell and two of the defect's structures in HSE06, on the same lattice. The perfect cell's atoms moved by up to 0.01 Å, which gained 0.01 eV, and the defect's structures were given the same moves beforehand. The valence-band top and the gap of 3.87 eV are HSE06's by our DFT code for the crystal's own cell, whose atoms were relaxed likewise, but on a k-mesh and with its symmetry kept. That hardly changed the gap.", "At each structure's end our DFT code searched for a lower electronic state, with the net spin free. The atoms were held in that search, so it can miss a state that is lower only once they have moved. For the states that count it found none more than 0.03 eV lower.", "With r²SCAN, VASP also relaxed the states that are stable or nearly so in a larger supercell, of 160 atoms whose images lie 13.1 Å apart, and corrected them likewise. That changed their energies by −0.01 eV at +1. HSE06 wasn't run in that cell, and its energies at those charges are given the same changes. Any other charge takes the change of the nearest one that was repeated.", "As the Fermi level rises through the gap, the defect's charge goes from +1 to 0. (+1/0) is shallow: no deeper state of its electron was found, and a hydrogen-like model with a calculated band mass of 0.3 free-electron masses binds it by roughly 0.084 eV. No negative state was found to be stable in the gap.", "Counting from the valence-band top, the study from r²SCAN's energies, in the same gap, has (+1/0) shallow, about 0.084 eV from the conduction-band bottom by a hydrogen-like model.", "At a charge of +1, it has 4 O at 1.98 Å, where Zn had 4 O at 1.98 Å.", "In HSE06 some of the charge is in a band at a charge of 0, so that state is left out.", "The defect's own relaxation in HSE06 gained 0.00 eV at +1.", "Where Sc has a partly filled d or f shell, its levels are less sure, since its starting structures and spins come from semilocal functionals, and a hybrid too can misplace such a shell. At a charge of −1 the extra electrons spread widely from each of the search's usual starting structures that settled in PBEsol, whose conduction band lies too low. So four distorted starting structures were relaxed again at a k-point where that band lies 1.02 eV higher. None gave a settled structure with those electrons localised in the gap. A DX centre isn't ruled out.", "These further numbers aren't settled. A state at a charge of 0 isn't counted, since some of the charge is in a band. If it is counted, then by HSE06's own states, at +1 and 0, (+1/0) lies 0.44 eV inside the conduction band. The energy of so spread an electron depends on the cell. At its one k-point, the perfect crystal's lowest empty level lies 0.88 eV above the conduction-band bottom, and the electron gains up to 0.17 eV by exchange with itself.", "A shallow level's depth isn't the hybrid's own, since the model takes the mass and permittivity that the study in r²SCAN used. HSE06 often makes so wide a gap too narrow, by a few tenths of an eV or, in the widest, by over 2 eV, so levels may lie further from one edge or both than is given, and one just inside the true gap may be missed."], "on DD-RSH-CAM": ["Our DFT code then relaxed the perfect cell and two of the defect's structures in DD-RSH-CAM, on the same lattice. The perfect cell's atoms moved by up to 0.01 Å, which gained 0.01 eV, and the defect's structures were given the same moves beforehand. The valence-band top and the gap of 5.73 eV are DD-RSH-CAM's by our DFT code for the crystal's own cell, whose atoms were relaxed likewise, but on a k-mesh and with its symmetry kept. That widened the gap by 0.01 eV. DD-RSH-CAM's share of exact exchange falls from 100% at short range to 30% at long range, which is the inverse of the crystal's electronic permittivity, and is half way between at 0.3 Å.", "At each structure's end our DFT code searched for a lower electronic state, with the net spin free. The atoms were held in that search, so it can miss a state that is lower only once they have moved. For the states that count it found none more than 0.03 eV lower.", "With r²SCAN, VASP also relaxed the states that are stable or nearly so in a larger supercell, of 160 atoms whose images lie 13.1 Å apart, and corrected them likewise. That changed their energies by −0.01 eV at +1. DD-RSH-CAM wasn't run in that cell, and its energies at those charges are given the same changes. Any other charge takes the change of the nearest one that was repeated.", "As the Fermi level rises through the gap, the defect's charge goes from +1 to 0. (+1/0) is shallow: no deeper state of its electron was found, and a hydrogen-like model with a calculated band mass of 0.3 free-electron masses binds it by roughly 0.084 eV. No negative state was found to be stable in the gap.", "Counting from the valence-band top, the study from r²SCAN's energies, in HSE06's gap of 3.9 eV, has (+1/0) shallow, about 0.084 eV from the conduction-band bottom by a hydrogen-like model.", "At a charge of +1, it has 4 O at 1.98 Å, where Zn had 4 O at 1.98 Å.", "In DD-RSH-CAM some of the charge is in a band at a charge of 0, so that state is left out.", "The defect's own relaxation in DD-RSH-CAM gained 0.01 eV at +1.", "Where Sc has a partly filled d or f shell, its levels are less sure, since its starting structures and spins come from semilocal functionals, and a hybrid too can misplace such a shell. At a charge of −1 the extra electrons spread widely from each of the search's usual starting structures that settled in PBEsol, whose conduction band lies too low. So four distorted starting structures were relaxed again at a k-point where that band lies 1.02 eV higher. None gave a settled structure with those electrons localised in the gap. A DX centre isn't ruled out.", "These further numbers aren't settled. A state at a charge of 0 isn't counted, since some of the charge is in a band. If it is counted, then by DD-RSH-CAM's own states, at +1 and 0, (+1/0) lies 0.03 eV inside the conduction band. The energy of so spread an electron depends on the cell. At its one k-point, the perfect crystal's lowest empty level lies 0.90 eV above the conduction-band bottom, and the electron gains up to 0.57 eV by exchange with itself.", "A shallow level's depth isn't the hybrid's own, since the model takes the mass and permittivity that the study in r²SCAN used. In our tests on oxides of Zn, Cd or main-group metals, DD-RSH-CAM's gap was usually wider than the measured one, in nine of them by 0.7 eV on average. So this gap may be too wide, and levels may lie nearer one edge or both than is given."]}, "run_times": ["HSE06 single point, with a search for lower states, in our DFT code (64 atoms): 159 s on 8 vCPUs (AMD EPYC).", "HSE06 relaxation, with a search for lower states, in our DFT code, 3 runs (64 atoms): 133 to 329 s each on 8 vCPUs (AMD EPYC).", "HSE06 band edges of the host in our DFT code (8 atoms): 12 s on 16 vCPUs (AMD EPYC).", "HSE06 relaxation of the host's own cell in our DFT code (8 atoms): 16 s on 8 vCPUs (AMD EPYC).", "HSE06 band edges of the host in our DFT code (8 atoms): 24 s on 8 vCPUs (AMD EPYC).", "DD-RSH-CAM single point, with a search for lower states, in our DFT code (64 atoms): 240 s on 8 vCPUs (AMD EPYC).", "DD-RSH-CAM relaxation, with a search for lower states, in our DFT code, 3 runs (64 atoms): 191 to 571 s each on 8 vCPUs (AMD EPYC).", "DD-RSH-CAM band edges of the host in our DFT code (8 atoms): 14 s on 16 vCPUs (AMD EPYC).", "DD-RSH-CAM relaxation of the host's own cell in our DFT code (8 atoms): 81 s on 8 vCPUs (Intel Xeon).", "DD-RSH-CAM band edges of the host in our DFT code (8 atoms): 54 s on 8 vCPUs (Intel Xeon).", "HSE06 single point of a reference in our DFT code, 2 runs (2 atoms): 28 to 34 s each on 8 vCPUs (AMD EPYC).", "r²SCAN single point, with a search for lower states, in our DFT code, 2 runs (64 atoms): 28 to 29 s each on 8 vCPUs (AMD EPYC).", "r²SCAN single point of a reference in our DFT code, 2 runs (2 atoms): 6 to 11 s each on 8 vCPUs (AMD EPYC)."]}